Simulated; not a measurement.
{"formula": "Sr3Ga3SbSi2O14", "space_group": "P321", "property": "vacancy", "of": {"defect": "Sr vacancy", "charge": 0}, "method": {"name": "r²SCAN supercell, relaxed in a fixed cell", "program": "dft", "known_error": "In 25 pure metals the vacancy's energy was 0.3 eV from the measured one on average and up to 1.1 eV off, and five vacancies other than O's in compounds with a gap were 0.2 to 1.1 eV too low; no alloy or metallic compound was checked, and of magnetic compounds only two oxides, whose O vacancies were 0.3 and 0.9 eV too high."}, "notes": ["Only the neutral defect was calculated, though in a crystal with a gap a charged one may cost less.", "The values leave out spin–orbit coupling.", "The remaining notes are on the crystal's structure and ground state.", "The gap in r²SCAN is typically 20 to 30% too narrow, by our tests."], "structure": {"cell": {"a": 8.286, "c": 5.091}, "sites": [["Sr", "3e", 0.4324, 0, 0], ["Ga", "3f", 0.7493, 0, 0.5], ["Sb", "1a", 0, 0, 0], ["Si", "2d", "1/3", "2/3", 0.4674], ["O", "2d", "1/3", "2/3", 0.7812], ["O", "6g", 0.094, 0.2223, 0.7711], ["O", "6g", 0.1681, 0.6952, 0.3348]], "relaxed_in": "r²SCAN", "starting_structure": "a calculated one from the Materials Cloud three-dimensional crystals database, as copied in the data set Massive Atomic Diversity"}, "values": {"formation_energy_with_its_atom_put_in_its_element_eV": null, "element_as": null, "change_of_net_moment_muB": null}, "ground_state": {"method": "r²SCAN", "program": "dft", "energy_above_hull_meV_per_atom": 0, "magnetic_order": "none"}, "notes_on_the_results": {"notes": ["Its energy isn't settled. Of the 95 atoms over 5.1 Å away, it moves 2 by more than the 0.5 Å that is allowed. The largest such move is O's 0.98 Å, so the supercell may be too small for it, or the crystal unstable. In a supercell of 138 atoms that repeats every 10.2 Å, the calculation gave 11.45 eV for the vacancy, against fcc Sr (space group Fm-3m, ferromagnetic in r²SCAN, unlike the real metal; the moments lower that metal by about 8 meV per Sr atom). A lone vacancy's energy in this crystal may be very different, so nothing here counts as a value. A learned potential (PET-OMat) gave DFT its first guess. Four further starting structures for DFT had a new bond between two of the vacancy's anions. One of those gave the lowest form."]}, "run_times": {"this_property": ["The learned potential PET-OMat, relaxations of a supercell with a vacancy (137 atoms, 1 defect position): 3.5 min on 16 vCPUs (AMD EPYC).", "r²SCAN relaxation in a fixed cell, 11 runs (2×2×2 k-mesh): from 86 s (137 atoms, 6 steps) to 5.6 min (137 atoms, spin-polarised, 11 steps) on 16 vCPUs (AMD EPYC), summing to 37 min.", "r²SCAN single point, 24 runs (137 atoms): from 68 s to 2.8 min (both of those: 2×2×2 k-mesh, spin-polarised) on 16 vCPUs (AMD EPYC), summing to 46 min.", "r²SCAN single point, 2 runs (23 atoms): 20 s (48 k-points) and 25 s (72 k-points) on 4 vCPUs (AMD EPYC).", "Together these used 23 vCPU-hours.", "Its runs, timed or not, include those on the perfect crystal, but not any shared ones behind its element's energy."]}}